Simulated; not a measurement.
{"series": "Selective deposition: SiH₃(NiPr₂) [(diisopropylamino)silane] on each surface", "what_changes": "the surface", "about": "These values are gathered from the members' own records, and the series may have further members that aren't given here. A pair of members is compared in the methods that have both. The methods disagree on it if two put it in opposite orders, each by more than any stated margin, and it's otherwise too close to tell if one is within that margin. Signs are counted likewise. A percentage is null where the mean size is within the margin. Agreement between methods doesn't show that they're right.", "quantities": [{"quantity": "the whole molecule's adsorption energy, in eV", "methods_and_checks": ["Plane-wave PAW DFT on slabs in the DFT code. Learned potentials proposed the structures, r²SCAN+rVV10 converged them, and any other method is a single point on those. Energies have no zero-point terms. The fastest of the searched reactions is taken for each member, by transition-state theory at 250 °C and 10 Pa, so its sort can change along the series. No rate can exceed the gas's collisions with a site. A star marks what is bound to the surface, and an amorphous face is one small patch, whose sites may not be typical. A product can fall back until its by-product leaves, or until a further step uses it up, which is assumed to take a second. An H atom that splits off an arriving molecule on a metal is assumed not to return. This method's transition states missed our check against measurements: r²SCAN+rVV10 put 18 of 19, mostly of small molecules on silicon and metals, lower against the gas than experiments do, and was off by 0.38 eV on average (76% of their mean size, or 3.7 decades in a rate at 250 °C), and rev-vdW-DF2 by 0.30 eV (59%). A second check judged r²SCAN+rVV10's mean errors by pass marks that we fixed beforehand. Its measurements are mostly of small molecules, and its desorptions mostly of weakly bound ones, near 200 K. The 55 free-energy barriers to desorption from metals were 22% off, mostly too high, which passes, but is no better than guessing one value for all (rev-vdW-DF2 was 30% off, mostly too low, and misses). Without Au and Ag r²SCAN+rVV10's error is 32%, which would miss. The 31 on bare oxides and graphite were 18% off, which passes (rev-vdW-DF2 was 29% off, and misses). The 20 prefactors of desorption were 1.5 decades off, mostly too high, which only just passes, but is no better than guessing one value for all. The 16 free-energy barriers to a first reaction on metals were 26% off, mostly too low, which misses (rev-vdW-DF2 was 26% off, mostly too low, and misses). The 14 free-energy barriers to a layer's decomposition on metals were 51% off, mostly too high, which misses, and is no better than guessing one value for all (rev-vdW-DF2 was 50% off, and misses). The worst was four times too high, in a perfect layer that left its fragments no free site, and 3 more layers gave no value. The 10 chances that a precursor reacts at a collision were 4.2 decades off, too high in 8, which misses, and is no better than guessing one value for all (rev-vdW-DF2 was 4.0 decades off, too high in 8, and misses). About half of those references are our estimates from the dose that saturates a face, whereas the calculation is for its best site. The 12 chances that H₂ or CH₄ reacts at a collision with a metal were 1.6 decades off, too high in 12, which passes (rev-vdW-DF2 was 1.0 decades off, too high in 10, and passes). The 43 full layers' densities were 27% off, which misses. On metals the outcome was right for 42 of 43 molecules that react on heating, and 18 of 27 that leave whole, which misses. Another 5 of its slowest cases hadn't ended. No rate was checked for a precursor of Mo, Ru or Hf, on a native oxide, or for any precursor on a layer. These are calculated steps on ideal slabs, and no forecast of whether or where a film grows, even where the methods agree. A rule that we built on such steps called 22 of 50 published cases of selective deposition rightly (44%), where always saying “no selectivity” gets 25."], "members": [{"member": "amorphous SiO₂ with 4.1 OH per nm²", "r²SCAN+rVV10": -1.1, "rev-vdW-DF2": -1.06, "optB88-vdW": -1.37, "HSE06-D3(BJ)": -1.13, "ωB97M-V": -1.09}, {"member": "amorphous Si₃N₄ with 4.3 NH₂ and 4.3 NH per nm²", "r²SCAN+rVV10": -0.68, "rev-vdW-DF2": -0.59, "optB88-vdW": -0.82, "HSE06-D3(BJ)": -0.81, "ωB97M-V": -0.78}, {"member": "bare Cu(111)", "r²SCAN+rVV10": -1.24, "rev-vdW-DF2": -0.74, "optB88-vdW": -0.71}, {"member": "bare Mo(110)", "r²SCAN+rVV10": -3.29, "rev-vdW-DF2": -2.91, "optB88-vdW": -2.79}, {"member": "bare Ru(0001)", "note": "The search for poses also met a reacted state (SiH₃(NiPr₂) → SiC₆H₁₄N* + H* + H* + H*) at about -4.6 eV in r²SCAN+rVV10, below the bound molecule and every product on the surface that is given. No path to it is given, so the molecule may be held more firmly than these values and rates suggest.", "r²SCAN+rVV10": -1.07, "rev-vdW-DF2": -0.83, "optB88-vdW": -0.94}, {"member": "bare W(110)", "r²SCAN+rVV10": -3.71, "rev-vdW-DF2": -3.17, "optB88-vdW": -3.0}, {"member": "methylated amorphous SiO₂ (a model of SiOCH), with 2.8 Si–CH₃ and 1.4 OH per nm²", "r²SCAN+rVV10": -0.77, "rev-vdW-DF2": -0.69, "optB88-vdW": -0.95, "HSE06-D3(BJ)": -0.8, "ωB97M-V": -0.8}], "agreement": {"margin": 0.03, "all methods": {"on_each_member's_sign": {"agree": 7, "disagree": 0}, "on_each_pair's_order": {"agree": 14, "disagree": 4, "too_close_to_tell": 3}}, "rev-vdW-DF2 against r²SCAN+rVV10": {"on_each_member's_sign": {"agree": 7, "disagree": 0}, "on_each_pair's_order": {"agree": 18, "disagree": 2, "too_close_to_tell": 1}, "mean_difference": 0.267, "mean_absolute_difference_as_percent_of_the_mean_size": 15.8, "mean_absolute_difference_in_changes_between_members_as_percent_of_their_mean_size": 18.4}, "optB88-vdW against r²SCAN+rVV10": {"on_each_member's_sign": {"agree": 7, "disagree": 0}, "on_each_pair's_order": {"agree": 15, "disagree": 4, "too_close_to_tell": 2}, "mean_difference": 0.183, "mean_absolute_difference_as_percent_of_the_mean_size": 20.7, "mean_absolute_difference_in_changes_between_members_as_percent_of_their_mean_size": 35.0}, "HSE06-D3(BJ) against r²SCAN+rVV10": {"on_each_member's_sign": {"agree": 3, "disagree": 0}, "on_each_pair's_order": {"agree": 2, "disagree": 0, "too_close_to_tell": 1}, "mean_difference": -0.0633, "mean_absolute_difference_as_percent_of_the_mean_size": 7.5, "mean_absolute_difference_in_changes_between_members_as_percent_of_their_mean_size": 23.8}, "ωB97M-V against r²SCAN+rVV10": {"on_each_member's_sign": {"agree": 3, "disagree": 0}, "on_each_pair's_order": {"agree": 2, "disagree": 0, "too_close_to_tell": 1}, "mean_difference": -0.04, "mean_absolute_difference_as_percent_of_the_mean_size": 5.5, "mean_absolute_difference_in_changes_between_members_as_percent_of_their_mean_size": 26.2}}}, {"quantity": "the energy of the fastest reaction's top, from the reactants, in eV", "methods_and_checks": ["Plane-wave PAW DFT on slabs in the DFT code. Learned potentials proposed the structures, r²SCAN+rVV10 converged them, and any other method is a single point on those. Energies have no zero-point terms. The fastest of the searched reactions is taken for each member, by transition-state theory at 250 °C and 10 Pa, so its sort can change along the series. No rate can exceed the gas's collisions with a site. A star marks what is bound to the surface, and an amorphous face is one small patch, whose sites may not be typical. A product can fall back until its by-product leaves, or until a further step uses it up, which is assumed to take a second. An H atom that splits off an arriving molecule on a metal is assumed not to return. This method's transition states missed our check against measurements: r²SCAN+rVV10 put 18 of 19, mostly of small molecules on silicon and metals, lower against the gas than experiments do, and was off by 0.38 eV on average (76% of their mean size, or 3.7 decades in a rate at 250 °C), and rev-vdW-DF2 by 0.30 eV (59%). A second check judged r²SCAN+rVV10's mean errors by pass marks that we fixed beforehand. Its measurements are mostly of small molecules, and its desorptions mostly of weakly bound ones, near 200 K. The 55 free-energy barriers to desorption from metals were 22% off, mostly too high, which passes, but is no better than guessing one value for all (rev-vdW-DF2 was 30% off, mostly too low, and misses). Without Au and Ag r²SCAN+rVV10's error is 32%, which would miss. The 31 on bare oxides and graphite were 18% off, which passes (rev-vdW-DF2 was 29% off, and misses). The 20 prefactors of desorption were 1.5 decades off, mostly too high, which only just passes, but is no better than guessing one value for all. The 16 free-energy barriers to a first reaction on metals were 26% off, mostly too low, which misses (rev-vdW-DF2 was 26% off, mostly too low, and misses). The 14 free-energy barriers to a layer's decomposition on metals were 51% off, mostly too high, which misses, and is no better than guessing one value for all (rev-vdW-DF2 was 50% off, and misses). The worst was four times too high, in a perfect layer that left its fragments no free site, and 3 more layers gave no value. The 10 chances that a precursor reacts at a collision were 4.2 decades off, too high in 8, which misses, and is no better than guessing one value for all (rev-vdW-DF2 was 4.0 decades off, too high in 8, and misses). About half of those references are our estimates from the dose that saturates a face, whereas the calculation is for its best site. The 12 chances that H₂ or CH₄ reacts at a collision with a metal were 1.6 decades off, too high in 12, which passes (rev-vdW-DF2 was 1.0 decades off, too high in 10, and passes). The 43 full layers' densities were 27% off, which misses. On metals the outcome was right for 42 of 43 molecules that react on heating, and 18 of 27 that leave whole, which misses. Another 5 of its slowest cases hadn't ended. No rate was checked for a precursor of Mo, Ru or Hf, on a native oxide, or for any precursor on a layer. These are calculated steps on ideal slabs, and no forecast of whether or where a film grows, even where the methods agree. A rule that we built on such steps called 22 of 50 published cases of selective deposition rightly (44%), where always saying “no selectivity” gets 25."], "members": [{"member": "amorphous SiO₂ with 4.1 OH per nm²", "note": "O–H* + SiH₃(NiPr₂) → O–SiH₃* + HNiPr₂.", "r²SCAN+rVV10": -0.88, "rev-vdW-DF2": -0.79, "optB88-vdW": -1.09, "HSE06-D3(BJ)": -0.92, "ωB97M-V": -0.89}, {"member": "amorphous Si₃N₄ with 4.3 NH₂ and 4.3 NH per nm²", "note": "N–H* + SiH₃(NiPr₂) → N–SiH₃* + HNiPr₂. Another proposed path, which might be lower, came to nothing in DFT.", "r²SCAN+rVV10": 0.53, "rev-vdW-DF2": 0.58, "optB88-vdW": 0.42, "HSE06-D3(BJ)": 0.37, "ωB97M-V": 0.57}, {"member": "bare Cu(111)", "note": "SiH₃(NiPr₂) → SiH₂(NiPr₂)* + H*. A path with no barrier was found."}, {"member": "bare Mo(110)", "note": "SiH₃(NiPr₂) → SiH₂(NiPr₂)* + H*. A path with no barrier was found."}, {"member": "bare Ru(0001)", "note": "SiH₃(NiPr₂) → SiH₂(NiPr₂)* + H*. A path with no barrier was found. The search for poses also met a reacted state (SiH₃(NiPr₂) → SiC₆H₁₄N* + H* + H* + H*) at about -4.6 eV in r²SCAN+rVV10, below the bound molecule and every product on the surface that is given. No path to it is given, so the molecule may be held more firmly than these values and rates suggest."}, {"member": "bare W(110)", "note": "SiH₃(NiPr₂) → SiH₂(NiPr₂)* + H*. A path with no barrier was found."}, {"member": "methylated amorphous SiO₂ (a model of SiOCH), with 2.8 Si–CH₃ and 1.4 OH per nm²", "note": "O–H* + SiH₃(NiPr₂) → O–SiH₃* + HNiPr₂.", "r²SCAN+rVV10": -0.43, "rev-vdW-DF2": -0.41, "optB88-vdW": -0.67, "HSE06-D3(BJ)": -0.48, "ωB97M-V": -0.46}], "agreement": {"margin": 0.03, "all methods": {"on_each_member's_sign": {"agree": 3, "disagree": 0}, "on_each_pair's_order": {"agree": 3, "disagree": 0}}, "rev-vdW-DF2 against r²SCAN+rVV10": {"on_each_member's_sign": {"agree": 3, "disagree": 0}, "on_each_pair's_order": {"agree": 3, "disagree": 0}, "mean_difference": 0.0533, "mean_absolute_difference_as_percent_of_the_mean_size": 8.7, "mean_absolute_difference_in_changes_between_members_as_percent_of_their_mean_size": 5.0}, "optB88-vdW against r²SCAN+rVV10": {"on_each_member's_sign": {"agree": 3, "disagree": 0}, "on_each_pair's_order": {"agree": 3, "disagree": 0}, "mean_difference": -0.187, "mean_absolute_difference_as_percent_of_the_mean_size": 30.4, "mean_absolute_difference_in_changes_between_members_as_percent_of_their_mean_size": 9.2}, "HSE06-D3(BJ) against r²SCAN+rVV10": {"on_each_member's_sign": {"agree": 3, "disagree": 0}, "on_each_pair's_order": {"agree": 3, "disagree": 0}, "mean_difference": -0.0833, "mean_absolute_difference_as_percent_of_the_mean_size": 13.6, "mean_absolute_difference_in_changes_between_members_as_percent_of_their_mean_size": 8.5}, "ωB97M-V against r²SCAN+rVV10": {"on_each_member's_sign": {"agree": 3, "disagree": 0}, "on_each_pair's_order": {"agree": 3, "disagree": 0}, "mean_difference": 0.0, "mean_absolute_difference_as_percent_of_the_mean_size": 4.3, "mean_absolute_difference_in_changes_between_members_as_percent_of_their_mean_size": 5.0}}}, {"quantity": "the fastest reaction's barrier from the bound molecule, in eV", "methods_and_checks": ["Plane-wave PAW DFT on slabs in the DFT code. Learned potentials proposed the structures, r²SCAN+rVV10 converged them, and any other method is a single point on those. Energies have no zero-point terms. The fastest of the searched reactions is taken for each member, by transition-state theory at 250 °C and 10 Pa, so its sort can change along the series. No rate can exceed the gas's collisions with a site. A star marks what is bound to the surface, and an amorphous face is one small patch, whose sites may not be typical. A product can fall back until its by-product leaves, or until a further step uses it up, which is assumed to take a second. An H atom that splits off an arriving molecule on a metal is assumed not to return. This method's transition states missed our check against measurements: r²SCAN+rVV10 put 18 of 19, mostly of small molecules on silicon and metals, lower against the gas than experiments do, and was off by 0.38 eV on average (76% of their mean size, or 3.7 decades in a rate at 250 °C), and rev-vdW-DF2 by 0.30 eV (59%). A second check judged r²SCAN+rVV10's mean errors by pass marks that we fixed beforehand. Its measurements are mostly of small molecules, and its desorptions mostly of weakly bound ones, near 200 K. The 55 free-energy barriers to desorption from metals were 22% off, mostly too high, which passes, but is no better than guessing one value for all (rev-vdW-DF2 was 30% off, mostly too low, and misses). Without Au and Ag r²SCAN+rVV10's error is 32%, which would miss. The 31 on bare oxides and graphite were 18% off, which passes (rev-vdW-DF2 was 29% off, and misses). The 20 prefactors of desorption were 1.5 decades off, mostly too high, which only just passes, but is no better than guessing one value for all. The 16 free-energy barriers to a first reaction on metals were 26% off, mostly too low, which misses (rev-vdW-DF2 was 26% off, mostly too low, and misses). The 14 free-energy barriers to a layer's decomposition on metals were 51% off, mostly too high, which misses, and is no better than guessing one value for all (rev-vdW-DF2 was 50% off, and misses). The worst was four times too high, in a perfect layer that left its fragments no free site, and 3 more layers gave no value. The 10 chances that a precursor reacts at a collision were 4.2 decades off, too high in 8, which misses, and is no better than guessing one value for all (rev-vdW-DF2 was 4.0 decades off, too high in 8, and misses). About half of those references are our estimates from the dose that saturates a face, whereas the calculation is for its best site. The 12 chances that H₂ or CH₄ reacts at a collision with a metal were 1.6 decades off, too high in 12, which passes (rev-vdW-DF2 was 1.0 decades off, too high in 10, and passes). The 43 full layers' densities were 27% off, which misses. On metals the outcome was right for 42 of 43 molecules that react on heating, and 18 of 27 that leave whole, which misses. Another 5 of its slowest cases hadn't ended. No rate was checked for a precursor of Mo, Ru or Hf, on a native oxide, or for any precursor on a layer. These are calculated steps on ideal slabs, and no forecast of whether or where a film grows, even where the methods agree. A rule that we built on such steps called 22 of 50 published cases of selective deposition rightly (44%), where always saying “no selectivity” gets 25."], "members": [{"member": "amorphous SiO₂ with 4.1 OH per nm²", "note": "O–H* + SiH₃(NiPr₂) → O–SiH₃* + HNiPr₂.", "r²SCAN+rVV10": 0.22, "rev-vdW-DF2": 0.26, "optB88-vdW": 0.29, "HSE06-D3(BJ)": 0.21, "ωB97M-V": 0.2}, {"member": "amorphous Si₃N₄ with 4.3 NH₂ and 4.3 NH per nm²", "note": "N–H* + SiH₃(NiPr₂) → N–SiH₃* + HNiPr₂. Another proposed path, which might be lower, came to nothing in DFT.", "r²SCAN+rVV10": 1.21, "rev-vdW-DF2": 1.17, "optB88-vdW": 1.24, "HSE06-D3(BJ)": 1.19, "ωB97M-V": 1.35}, {"member": "methylated amorphous SiO₂ (a model of SiOCH), with 2.8 Si–CH₃ and 1.4 OH per nm²", "note": "O–H* + SiH₃(NiPr₂) → O–SiH₃* + HNiPr₂.", "r²SCAN+rVV10": 0.34, "rev-vdW-DF2": 0.28, "optB88-vdW": 0.29, "HSE06-D3(BJ)": 0.33, "ωB97M-V": 0.34}], "agreement": {"margin": 0.03, "all methods": {"on_each_member's_sign": {"agree": 3, "disagree": 0}, "on_each_pair's_order": {"agree": 2, "disagree": 0, "too_close_to_tell": 1}}, "rev-vdW-DF2 against r²SCAN+rVV10": {"on_each_member's_sign": {"agree": 3, "disagree": 0}, "on_each_pair's_order": {"agree": 2, "disagree": 0, "too_close_to_tell": 1}, "mean_difference": -0.02, "mean_absolute_difference_as_percent_of_the_mean_size": 7.9, "mean_absolute_difference_in_changes_between_members_as_percent_of_their_mean_size": 10.1}, "optB88-vdW against r²SCAN+rVV10": {"on_each_member's_sign": {"agree": 3, "disagree": 0}, "on_each_pair's_order": {"agree": 2, "disagree": 0, "too_close_to_tell": 1}, "mean_difference": 0.0167, "mean_absolute_difference_as_percent_of_the_mean_size": 8.5, "mean_absolute_difference_in_changes_between_members_as_percent_of_their_mean_size": 12.1}, "HSE06-D3(BJ) against r²SCAN+rVV10": {"on_each_member's_sign": {"agree": 3, "disagree": 0}, "on_each_pair's_order": {"agree": 3, "disagree": 0}, "mean_difference": -0.0133, "mean_absolute_difference_as_percent_of_the_mean_size": 2.3, "mean_absolute_difference_in_changes_between_members_as_percent_of_their_mean_size": 1.0}, "ωB97M-V against r²SCAN+rVV10": {"on_each_member's_sign": {"agree": 3, "disagree": 0}, "on_each_pair's_order": {"agree": 3, "disagree": 0}, "mean_difference": 0.04, "mean_absolute_difference_as_percent_of_the_mean_size": 9.0, "mean_absolute_difference_in_changes_between_members_as_percent_of_their_mean_size": 16.2}}}, {"quantity": "the fastest reaction's effective free-energy barrier G at 250 °C and 10 Pa, in eV, such that its rate for a site is (kT/h) exp(−G/kT)", "methods_and_checks": ["Plane-wave PAW DFT on slabs in the DFT code. Learned potentials proposed the structures, r²SCAN+rVV10 converged them, and any other method is a single point on those. Energies have no zero-point terms. The fastest of the searched reactions is taken for each member, by transition-state theory at 250 °C and 10 Pa, so its sort can change along the series. No rate can exceed the gas's collisions with a site. A star marks what is bound to the surface, and an amorphous face is one small patch, whose sites may not be typical. A product can fall back until its by-product leaves, or until a further step uses it up, which is assumed to take a second. An H atom that splits off an arriving molecule on a metal is assumed not to return. This method's transition states missed our check against measurements: r²SCAN+rVV10 put 18 of 19, mostly of small molecules on silicon and metals, lower against the gas than experiments do, and was off by 0.38 eV on average (76% of their mean size, or 3.7 decades in a rate at 250 °C), and rev-vdW-DF2 by 0.30 eV (59%). A second check judged r²SCAN+rVV10's mean errors by pass marks that we fixed beforehand. Its measurements are mostly of small molecules, and its desorptions mostly of weakly bound ones, near 200 K. The 55 free-energy barriers to desorption from metals were 22% off, mostly too high, which passes, but is no better than guessing one value for all (rev-vdW-DF2 was 30% off, mostly too low, and misses). Without Au and Ag r²SCAN+rVV10's error is 32%, which would miss. The 31 on bare oxides and graphite were 18% off, which passes (rev-vdW-DF2 was 29% off, and misses). The 20 prefactors of desorption were 1.5 decades off, mostly too high, which only just passes, but is no better than guessing one value for all. The 16 free-energy barriers to a first reaction on metals were 26% off, mostly too low, which misses (rev-vdW-DF2 was 26% off, mostly too low, and misses). The 14 free-energy barriers to a layer's decomposition on metals were 51% off, mostly too high, which misses, and is no better than guessing one value for all (rev-vdW-DF2 was 50% off, and misses). The worst was four times too high, in a perfect layer that left its fragments no free site, and 3 more layers gave no value. The 10 chances that a precursor reacts at a collision were 4.2 decades off, too high in 8, which misses, and is no better than guessing one value for all (rev-vdW-DF2 was 4.0 decades off, too high in 8, and misses). About half of those references are our estimates from the dose that saturates a face, whereas the calculation is for its best site. The 12 chances that H₂ or CH₄ reacts at a collision with a metal were 1.6 decades off, too high in 12, which passes (rev-vdW-DF2 was 1.0 decades off, too high in 10, and passes). The 43 full layers' densities were 27% off, which misses. On metals the outcome was right for 42 of 43 molecules that react on heating, and 18 of 27 that leave whole, which misses. Another 5 of its slowest cases hadn't ended. No rate was checked for a precursor of Mo, Ru or Hf, on a native oxide, or for any precursor on a layer. These are calculated steps on ideal slabs, and no forecast of whether or where a film grows, even where the methods agree. A rule that we built on such steps called 22 of 50 published cases of selective deposition rightly (44%), where always saying “no selectivity” gets 25."], "members": [{"member": "amorphous SiO₂ with 4.1 OH per nm²", "note": "O–H* + SiH₃(NiPr₂) → O–SiH₃* + HNiPr₂. In r²SCAN+rVV10 that rate is 10^3.9 s⁻¹.", "r²SCAN+rVV10": 0.95, "rev-vdW-DF2": 1.01, "optB88-vdW": 0.91, "HSE06-D3(BJ)": 0.93, "ωB97M-V": 0.94}, {"member": "amorphous Si₃N₄ with 4.3 NH₂ and 4.3 NH per nm²", "note": "N–H* + SiH₃(NiPr₂) → N–SiH₃* + HNiPr₂. Another proposed path, which might be lower, came to nothing in DFT. In r²SCAN+rVV10 that rate is 10^-7.1 s⁻¹.", "r²SCAN+rVV10": 2.09, "rev-vdW-DF2": 2.15, "optB88-vdW": 1.99, "HSE06-D3(BJ)": 1.94, "ωB97M-V": 2.14}, {"member": "bare Cu(111)", "note": "SiH₃(NiPr₂) → SiH₂(NiPr₂)* + H*. A path with no barrier was found. In r²SCAN+rVV10 that rate is 10^4.3 s⁻¹. By r²SCAN+rVV10 at 250 °C its H could return within a second, so its rate holds only if that H is carried off.", "r²SCAN+rVV10": 0.91, "rev-vdW-DF2": 0.91, "optB88-vdW": 0.91}, {"member": "bare Mo(110)", "note": "SiH₃(NiPr₂) → SiH₂(NiPr₂)* + H*. A path with no barrier was found. In r²SCAN+rVV10 that rate is 10^4.3 s⁻¹. Even unreacted, the molecule stays bound for over a second.", "r²SCAN+rVV10": 0.91, "rev-vdW-DF2": 0.91, "optB88-vdW": 0.91}, {"member": "bare Ru(0001)", "note": "SiH₃(NiPr₂) → SiH₂(NiPr₂)* + H*. A path with no barrier was found. In r²SCAN+rVV10 that rate is 10^4.3 s⁻¹. The search for poses also met a reacted state (SiH₃(NiPr₂) → SiC₆H₁₄N* + H* + H* + H*) at about -4.6 eV in r²SCAN+rVV10, below the bound molecule and every product on the surface that is given. No path to it is given, so the molecule may be held more firmly than these values and rates suggest.", "r²SCAN+rVV10": 0.91, "rev-vdW-DF2": 0.91, "optB88-vdW": 0.91}, {"member": "bare W(110)", "note": "SiH₃(NiPr₂) → SiH₂(NiPr₂)* + H*. A path with no barrier was found. In r²SCAN+rVV10 that rate is 10^4.3 s⁻¹. Even unreacted, the molecule stays bound for over a second.", "r²SCAN+rVV10": 0.91, "rev-vdW-DF2": 0.91, "optB88-vdW": 0.91}, {"member": "methylated amorphous SiO₂ (a model of SiOCH), with 2.8 Si–CH₃ and 1.4 OH per nm²", "note": "O–H* + SiH₃(NiPr₂) → O–SiH₃* + HNiPr₂. In r²SCAN+rVV10 that rate is 10^0.2 s⁻¹.", "r²SCAN+rVV10": 1.34, "rev-vdW-DF2": 1.35, "optB88-vdW": 1.09, "HSE06-D3(BJ)": 1.29, "ωB97M-V": 1.3}], "agreement": {"margin": 0.05, "all methods": {"on_each_member's_sign": {"agree": 7, "disagree": 0}, "on_each_pair's_order": {"agree": 11, "disagree": 0, "too_close_to_tell": 10}}, "rev-vdW-DF2 against r²SCAN+rVV10": {"on_each_member's_sign": {"agree": 7, "disagree": 0}, "on_each_pair's_order": {"agree": 11, "disagree": 0, "too_close_to_tell": 10}, "mean_difference": 0.0186, "mean_absolute_difference_as_percent_of_the_mean_size": 1.6, "mean_absolute_difference_in_changes_between_members_as_percent_of_their_mean_size": 7.0}, "optB88-vdW against r²SCAN+rVV10": {"on_each_member's_sign": {"agree": 7, "disagree": 0}, "on_each_pair's_order": {"agree": 11, "disagree": 0, "too_close_to_tell": 10}, "mean_difference": -0.0557, "mean_absolute_difference_as_percent_of_the_mean_size": 4.9, "mean_absolute_difference_in_changes_between_members_as_percent_of_their_mean_size": 22.3}, "HSE06-D3(BJ) against r²SCAN+rVV10": {"on_each_member's_sign": {"agree": 3, "disagree": 0}, "on_each_pair's_order": {"agree": 3, "disagree": 0}, "mean_difference": -0.0733, "mean_absolute_difference_as_percent_of_the_mean_size": 5.0, "mean_absolute_difference_in_changes_between_members_as_percent_of_their_mean_size": 11.4}, "ωB97M-V against r²SCAN+rVV10": {"on_each_member's_sign": {"agree": 3, "disagree": 0}, "on_each_pair's_order": {"agree": 3, "disagree": 0}, "mean_difference": 0.0, "mean_absolute_difference_as_percent_of_the_mean_size": 2.3, "mean_absolute_difference_in_changes_between_members_as_percent_of_their_mean_size": 7.9}}}]}